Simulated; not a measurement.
{"what": "Modifying a surface, as before an etch: added O, on bare HfN(100)", "coverage": "1 O atom in the cell, which is 1.2 per nm², or 1/8 for each (1×1) cell of the unreconstructed face", "series": "The coverage changes, through 1, 2, 4, 6, 8, 12, 16 and 24 in the cell.", "method": "Plane-wave PAW DFT in our DFT code, with a smooth cutoff centred on 570 eV, a shifted 4×4 mesh, a dipole correction, and Gaussian smearing of 0.2 eV, extrapolated to zero. Slabs and gases were relaxed in r²SCAN+rVV10. RPBE and rev-vdW-DF2 are single points on the r²SCAN+rVV10 structures and lattice, and of those only rev-vdW-DF2 has dispersion. The cell keeps the untreated lattice, so a modified layer can be strained. Energies have no zero-point, thermal or spin–orbit terms, and none is a barrier. Each slab's energy had a search for lower electronic states, spin-polarised ones included. Each gas is the lowest of a few shapes, in each functional's own lowest spin, which needn't be the measured ground state.", "starting_surface": "Hf₃₂N₃₂, over 81.5 Å². The slab was cut from the bulk crystal, with 4 atomic layers. The lowest 2 are held at the bulk's places.", "search": "Basin hopping with short anneals, on the learned potentials PET-MAD-XS and PET-MAD-S (1.6), which have no spin, tried 5,130 structures, with the added atoms on the surface, in its bonds and beneath it. The lowest structures on like materials and with other added elements were also tried here, first on a learned potential. The surface's own atoms could move, but none was added or lost. A structure didn't count if a molecule had come off, if two like added atoms had bonded, if one lay among the held atoms, or if it stood over 6 Å above the starting top. DFT calculated 2 of them and relaxed 2, with PET-MAD-S choosing the optimiser's steps. DFT ranked them without spin, apart from the few that had a search for lower states. The lowest in this cell needn't be the real surface's form, nor one that it can reach.", "known_errors": "This surface's values haven't been checked against measurements. On elemental metals, r²SCAN+rVV10 overbound 14 measured adatoms by a mean 12% of their bonds (0.41 eV), and RPBE erred by 5%. Against nine measured enthalpies of reactions among main-group gases, the bare electronic energies were off by a mean 2% (0.16 eV) in r²SCAN+rVV10, 8% in RPBE, 5% in rev-vdW-DF2 and 2% in HSE06. Against four of tungsten's fluorides, which also lack spin–orbit coupling, r²SCAN+rVV10 overbound by a mean 7% (0.9 eV). Removal energies haven't been checked against measurements, and aren't etch rates. They can jump by several eV between coverages, with how well the hole heals. Of about 1,600 whose remaining atoms another calculation also reached, a fifth were over 10% lower with the rest in its lowest known form. RPBE's removal energies can be far below the others'. In one test each on Si, TiN and HfO₂, relaxing the slabs in RPBE at its own volume raised them by 1, 5 and 19% (up to 0.65 eV), which closed under a fifth of that difference. A second search, twice as hard and from another seed, ended over 0.05 eV a cell above or below the first in 3 of 78 plain overlayers, and in 33 of 76 rebuilt layers. Those 33 differed by a median 3% of the mean reaction energy (0.04 eV), and four by over 10%. On the same structures and one k-point, VASP differed from our DFT code by a mean 0.7% in both 173 reaction energies (0.01 eV) and 100 removal energies (0.03 eV). Lower structures can still have been missed. A rebuilt layer's shift of levels depends on the structure that its search ended in, which all the methods share. In 76 such layers a second search moved it by a mean 22% (0.24 eV) in r²SCAN+rVV10, and by up to 2 eV, with a change of sign. It moved 78 plain overlayers' shifts by a mean 4%, and seven of those by 0.05 to 0.5 eV.", "lowest_structure_in_r²SCAN+rVV10": "Back bonds broken in the cell: 1. Added atoms that lie beneath a neighbour: 0.", "reaction_energies_eV (negative is downhill)": [{"reaction": "1/2 O₂(g) → O(surface)", "mean_from_the_starting_surface": {"r²SCAN+rVV10": -3.98, "RPBE": -3.54, "rev-vdW-DF2": -3.64}, "methods_on_its_sign": "they agree"}, {"reaction": "O(g) → O(surface)", "mean_from_the_starting_surface": {"r²SCAN+rVV10": -6.81, "RPBE": -6.43, "rev-vdW-DF2": -6.72}, "methods_on_its_sign": "they agree"}, {"reaction": "H₂O(g) → O(surface) + H₂(g)", "mean_from_the_starting_surface": {"r²SCAN+rVV10": -1.49, "RPBE": -1.18, "rev-vdW-DF2": -1.22}, "methods_on_its_sign": "they agree"}], "taking_off_an_atom": {"about": "The energy to take one atom of the surface into the gas, alone or with ligands from within 5 Å. PET-MAD-S ranked up to 12 unlike atoms that have enough within that reach, mostly with only their own and the nearest others, and DFT relaxed what the easiest of those left behind. That had no further search, so each value is an upper bound on its reaction's energy in this cell. A lone atom was taken from a modified site. Bonds and moves are net changes, since a like atom can drop into the hole. Only these products were tried.", "from_this_surface": [{"leaves_as": "HfO(g)", "its_unpaired_electrons_in_r²SCAN+rVV10": 0, "energy_eV": {"r²SCAN+rVV10": 7.05, "RPBE": 5.41, "rev-vdW-DF2": 6.35}, "methods_on_the_sign": "they agree", "bonds_cut": {"Hf–N": 4}, "its_ligands": "It had 1 of its 1 ligand already.", "atoms_tried": 2, "largest_move_of_the_rest_Å": 0.12}, {"leaves_as": "NO(g)", "its_unpaired_electrons_in_r²SCAN+rVV10": 1, "energy_eV": {"r²SCAN+rVV10": 8.78, "RPBE": 7.44, "rev-vdW-DF2": 8.22}, "methods_on_the_sign": "they agree", "bonds_cut": {"Hf–N": 5, "Hf–O": 1}, "net_bonds_gained_by_the_rest": {"Hf–N": 1}, "its_ligands": "It had none of its 1 ligand, and took 1 from other atoms.", "atoms_tried": 1, "largest_move_of_the_rest_Å": 0.56}], "from_the_starting_surface": [{"leaves_as": "Hf(g)", "its_unpaired_electrons_in_r²SCAN+rVV10": 2, "energy_eV": {"r²SCAN+rVV10": 8.68, "RPBE": 7.59, "rev-vdW-DF2": 8.72}, "methods_on_the_sign": "they agree", "bonds_cut": {"Hf–N": 5}, "atoms_tried": 1, "largest_move_of_the_rest_Å": 0.16}]}, "the_modified_layer": {"about": "All in r²SCAN+rVV10, as means over each group. For the surface's own atoms, two numbers are the values before and after the modification. Bonds are judged by distance. A back bond joins two of the starting surface's atoms, other than H and terminal groups, and counts as broken once it's 25% longer or another atom has gone into it. ICOHP (more negative for a stronger covalent bond, and not a bond energy) and the bond order ICOBI come from our DFT code's own, still provisional projection, and compare only between bonds of the same elements. Bader's charges are left out where their basins are in doubt. Löwdin's depend on the projection, and show only trends.", "added_atoms": [{"atoms": "1 O, bonded to 1 Hf", "height_over_those_Å": 1.79, "Bader_charge_e": -1.16, "Löwdin_charge_e": -0.63, "O–Hf": {"length_Å": 1.786, "ICOHP_eV": -11.7, "ICOBI": 1.88}}], "lowest_and_highest_added_atom_over_the_starting_top_Å": [2.2, 2.2], "mean_distance_to_the_nearest_like_added_atom_Å": {"O": 9.03}, "the_surface's_atoms": [{"atoms": "1 Hf, bonded to 1 O of the added atoms", "rise_Å": 0.57, "Bader_charge_e": [2.04, 2.29], "change_of_Löwdin_charge_e": 0.19, "back_bonds_an_atom": {"before": 5.0, "kept": 4.0, "broken": 1.0}, "kept_back_bonds": {"to": "N", "length_Å": [2.262, 2.327], "ICOHP_eV": [-3.99, -3.35], "ICOBI": [0.564, 0.457]}}], "broken_back_bonds_in_the_cell": 1}, "levels_eV": {"work_function_before_and_after": {"r²SCAN+rVV10": [2.45, 3.69], "RPBE": [2.22, 3.53], "rev-vdW-DF2": [2.84, 4.06]}, "its_change": {"r²SCAN+rVV10": 1.24, "RPBE": 1.32, "rev-vdW-DF2": 1.22}}, "other_structures": {"others_that_r²SCAN+rVV10_relaxed_to_within_0.01_to_0.2_eV_a_cell": 1, "some_with_other_sites_or_bonds (which needn't be the next lowest)": [{"r²SCAN+rVV10_energy_above_this_one_eV_a_cell": 0.03, "added_atoms": "1 O bonded to 2 Hf. Broken bonds of the surface's own: 0."}]}, "structure": {"about": "Relaxed in r²SCAN+rVV10, in Cartesian Å, and without its 32 deepest atoms.", "cell": [[9.03, 0.0, 0.0], [0.0, 9.03, 0.0], [0.0, 0.0, 26.0]], "added": ["O 9.03 9.03 11.04"], "others": ["Hf 0.00 0.00 9.26", "N 2.24 4.52 8.85", "N 4.52 2.24 8.85", "N 6.79 4.52 8.85", "N 4.52 6.79 8.85", "N 0.00 6.76 8.76", "N 6.76 0.00 8.76", "N 0.00 2.27 8.76", "N 2.27 0.00 8.76", "Hf 0.00 4.52 8.69", "Hf 4.51 0.00 8.69", "Hf 2.27 6.76 8.68", "Hf 2.27 2.27 8.68", "Hf 6.76 2.27 8.68", "Hf 6.76 6.76 8.68", "Hf 4.51 4.52 8.67", "N 4.52 0.00 6.58", "N 0.00 4.52 6.58", "N 2.25 6.78 6.55", "N 2.25 2.25 6.55", "N 6.78 6.78 6.55", "N 6.78 2.25 6.55", "N 0.00 0.00 6.54", "N 4.52 4.52 6.53", "Hf 6.78 4.52 6.51", "Hf 2.25 4.52 6.51", "Hf 4.52 6.78 6.51", "Hf 4.52 2.25 6.51", "Hf 0.00 6.82 6.50", "Hf 6.82 0.00 6.50", "Hf 0.00 2.21 6.50", "Hf 2.21 0.00 6.50"]}, "run_times": ["r²SCAN+rVV10 relaxation of the starting surface in our DFT code, with other functionals' single points (64 atoms): 7,246 s on 16 vCPUs (Intel Xeon).", "r²SCAN+rVV10 relaxations of a gas in our DFT code, with other functionals' single points, 7 runs (1 to 3 atoms): 29 to 2,091 s each on 8 vCPUs (AMD EPYC, AMD EPYC 9755, Intel Xeon).", "relaxations with the treatment undone, on the learned potential PET-MAD-S (1.6): 24 s on 32 vCPUs (AMD EPYC 9755).", "r²SCAN+rVV10 relaxations of the surfaces that products leave behind, in our DFT code, with other functionals' single points, 2 runs (63 atoms): 1,274 to 2,969 s each on 32 vCPUs (AMD EPYC, Intel Xeon 6975P-C).", "basin hopping on the learned potentials PET-MAD-XS and PET-MAD-S (1.6), 2 runs (65 atoms): 464 to 808 s each on 16 vCPUs (AMD EPYC, Intel Xeon).", "r²SCAN+rVV10 relaxations of a coverage's candidates in our DFT code, with other functionals' single points (65 atoms): 1,753 s on 32 vCPUs (AMD EPYC).", "relaxations with a learned potential, and not DFT (65 atoms): 1 s on one shared H100.", "a look for atoms to remove, on the learned potential PET-MAD-S (1.6): 19 s on 32 vCPUs (AMD EPYC 9755)."]}